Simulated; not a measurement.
{"formula": "Ca2Ir3AlSi4", "space_group": "P-4m2", "property": "Bader charges", "method": {"name": "r²SCAN, with Bader's analysis of the density", "program": "our DFT code", "known_error": "In our tests on over 100 crystals, our DFT code's and VASP's mean charges of an element differed by 0.01 e in the median, and by about 0.3 e at most, in perchlorates, where our DFT code's match a calculation with all the electrons."}, "notes": ["Sites are numbered by element in the order of the structure's list, and are given only where an element's atoms differ by 0.05 e or more.", "A Bader charge is not an oxidation state: in a salt it's usually smaller, and in an alloy it also counts how the atoms share the space.", "Our own script averages the atoms' charges, and gives any maximum of the density on a bond between two like atoms of a non-metal or metalloid to those atoms.", "Electrons between the atoms, as in an electride, count as an atom's unless the density has a maximum there.", "The values leave out spin–orbit coupling."], "values": {"mean_charges_e": {"Ca": 1.4, "Ir": -2.16, "Al": 1.93, "Si": 0.44}, "charges_of_unlike_sites_e": {"Ir1": -1.8, "Ir2": -2.35, "Si1": 1.41, "Si2": 1.34, "Si3": -0.49}, "mean_basin_volumes_Å3": {"Ca": 12.5, "Ir": 26.4, "Al": 6.7, "Si": 14.7}}, "structure": {"cell": {"a": 4.032, "c": 10.437}, "sites": [["Ca", "2g", 0, 0.5, 0.2537], ["Ir", "1a", 0, 0, 0], ["Ir", "2g", 0, 0.5, 0.6248], ["Al", "1b", 0.5, 0.5, 0], ["Si", "1c", 0.5, 0.5, 0.5], ["Si", "1d", 0, 0, 0.5], ["Si", "2g", 0, 0.5, 0.8575]], "relaxed_in": "r²SCAN", "starting_structure": "a calculated one from the Alexandria database"}, "ground_state": {"method": "r²SCAN", "program": "our DFT code", "energy_above_hull_meV_per_atom": 79, "magnetic_order": "none"}, "run_times": {"this_property": ["Our DFT code, r²SCAN single point with Bader charges (10 atoms, 576 k-points): 32 s on 4 vCPUs (AMD EPYC)."]}}